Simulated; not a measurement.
{"material": "amorphous As₁₇Ge₁₁Si₁₀Se₆₂", "nominal_atomic_percent": {"As": 17.0, "Ge": 11.0, "Se": 62.0, "Si": 10.0}, "how_its_cells_were_made": "A learned potential (a NEP) cooled 6 melts of about 100 atoms (starting temperature 1200 K) at 0.7 K/ps, under 0.3 GPa, and another, PET-MAD, annealed them. VASP, in r²SCAN+rVV10 without spin, then relaxed each glass's atoms and volume at 0 K. The melts were cooled under a load, which was chosen to bring six trial glasses near their measured densities. So fast a quench leaves more disorder than a real glass has, and the composition may really crystallise or unmix.", "cells": 6, "density": {"method": "The volume that VASP's r²SCAN+rVV10 gave after the learned potential's quench.", "known_error": "It was about 4% under the measured density in 32 chalcogenide glasses and films.", "g_per_cm3": 3.92}, "thermal_conductivity": {"method": "Calculated by the harmonic theory of Allen and Feldman, in r²SCAN+rVV10 without spin, by our plane-wave PAW DFT code. That relaxed each cell's atoms again at its volume, to 0.003 eV/Å, and found its force constants by perturbation theory, at 300 eV and Γ. They were interpolated to 4×4×4 wavevectors, with the long-ranged forces of the Born charges. A mode's diffusivity sums its couplings to the others by the heat flux, and we gave that sum's delta function a Gaussian's standard deviation of 0.42 to 0.44 meV, which is four spacings of the lower half of the modes. The modes have Bose–Einstein statistics, and the structure is frozen at every temperature. Anharmonicity, the long free paths of sound waves, any electrons' heat and a film's interfaces are left out.", "known_error": "It usually reads low, and it failed its check on changes. For about 35 chalcogenide glasses and films at room temperature, it gave a median of about 0.75 of the measured value, and 0.6 to 1.15 for eight in ten. Most bulk selenides read about 0.7, as did Ge₂Sb₂Te₅, the best-measured film, while one laboratory's films and two Te-rich glasses mostly read high. It followed the changes among bulk Ge–Ga–Se glasses, but among like tellurides it did worse than assuming none. Other temperatures are unchecked, and many such glasses soften or crystallise below 600 K.", "numerical_tests": "In tests on about ten chalcogenide cells, another k-point moved the value at 300 K by up to 4%, and the recommended 500 eV by about 1% at most. Leaving out the Born charges' forces lowered it by 2 to 6%. VASP's force constants, with our own sum, gave 7% more in one cell. Twice the atoms moved GeSe₂'s by −1 ± 3%.", "cautions": ["Some of these results are doubtful; see the notes after them."], "at_300_k_w_per_m_k": 0.139, "its_standard_error_over_the_cells": 0.002, "by_cell_at_300_k_w_per_m_k": {"1": 0.142, "2": 0.138, "3": 0.14, "4": 0.134, "5": 0.135, "6": 0.144}, "thermal_diffusivity_at_300_k_mm2_per_s": 0.111, "by_temperature_w_per_m_k": {"100 K": 0.124, "150 K": 0.132, "200 K": 0.136, "250 K": 0.138, "300 K": 0.139, "400 K": 0.14, "500 K": 0.141, "600 K": 0.141}, "notes_on_the_results": {"cautions": ["In cell 2, some interpolated modes away from Γ are imaginary, and are left out."]}}, "minimum_thermal_conductivity": {"method": "Cahill and Pohl's formula, for comparison, with the speeds of sound from Voigt's averages of VASP's r²SCAN+rVV10 elastic constants. For those a learned potential proposed how the ions follow a strain.", "known_error": "It reads high. For about 35 chalcogenides, the value at 300 K was a median 1.3 times the measured one, and 1.1 to 2.1 for eight in ten. Such cells' Young's moduli average about 14% under the measured ones, so the speeds are probably a little low.", "longitudinal_and_transverse_speeds_km_per_s": [2.13, 1.14], "at_300_k_w_per_m_k": 0.25, "at_high_temperature_w_per_m_k": 0.25}, "thermodynamics": {"method": "Our harmonic sums over the same r²SCAN+rVV10 modes of our DFT code, at constant volume.", "known_error": "They weren't checked against measurements. They leave out anharmonicity, expansion, the glass transition and the configurational entropy.", "heat_capacity_j_per_g_k": {"100 K": 0.219, "150 K": 0.267, "200 K": 0.294, "250 K": 0.309, "300 K": 0.319, "400 K": 0.329, "500 K": 0.334, "600 K": 0.337}, "vibrational_entropy_at_300_k_j_per_k_and_mole_of_atoms": 38.6, "zero_point_energy_mev_per_atom": 31.6}, "vibrations": {"method": "Our sums over the same harmonic r²SCAN+rVV10 modes and Allen–Feldman diffusivities of our DFT code, with the cells pooled. A participation ratio is 1 where all atoms share a mode's energy equally.", "known_error": "They weren't checked against measurements. In four cells of various glasses, VASP's wavenumbers agreed within about 5 cm⁻¹ (root mean square). So small a cell describes the lowest band poorly, and overstates a localised mode's participation ratio.", "columns": ["per cent of the modes", "their mean diffusivity in mm²/s", "per cent of the conductivity at 300 K", "their mean participation ratio at Γ", "per cent of the infrared intensity at Γ, by the Born charges of every cell"], "by_wavenumber_per_cm": {"0 to 50": [14.9, 0.302, 43.7, 0.43, 0.3], "50 to 100": [23.2, 0.162, 36.2, 0.42, 2.0], "100 to 150": [15.6, 0.078, 11.5, 0.33, 2.4], "150 to 200": [5.9, 0.016, 0.8, 0.12, 2.2], "200 to 250": [15.3, 0.024, 3.3, 0.14, 24.0], "250 to 300": [13.1, 0.027, 2.9, 0.12, 19.5], "300 to 350": [2.7, 0.008, 0.2, 0.04, 3.9], "350 to 400": [1.8, 0.031, 0.4, 0.05, 15.6], "400 to 450": [4.9, 0.022, 0.7, 0.04, 21.4], "450 to 500": [2.7, 0.012, 0.2, 0.04, 8.6]}}, "dielectric_response": {"method": "Perturbation theory in r²SCAN+rVV10 by our DFT code, on one shifted k-point, with the ions' part from the harmonic modes at Γ. One soft mode can dominate that part in a cell, so these are medians over every cell.", "known_error": "These weren't checked against measurements, and defect levels in a quenched cell's gap can inflate them. In 99 chalcogenide cells the electronic constant was a median 6% above that of a method in VASP, and the static one 9%.", "electronic_dielectric_constant": 5.9, "static_dielectric_constant": 7.7, "mean_born_charges_e": {"As": 1.32, "Ge": 2.32, "Se": -1.15, "Si": 2.36}}, "run_times": ["r²SCAN+rVV10 relaxation, perturbation theory with a field and Allen–Feldman sums in our DFT code, 6 runs (98 to 102 atoms): 955 to 1,232 s each on 16 vCPUs (AMD EPYC)."]}